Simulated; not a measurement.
{"property": "binding energies and charge levels of a defect pair", "host": "monoclinic HfO₂", "formula": "HfO2", "space_group": "P2_1/c", "defect": "Nb on a site of Hf next to Y on a site of Hf", "symbol": "Nb_Hf–Y_Hf", "method": "The defects' values and the gaps are calculated by DFT, and not measured. The main ones are the hybrid HSE06's, with PBE0's and r²SCAN's beside them where those were obtained. The program is the DFT code, a plane-wave PAW code, at 420 eV, with one mean-value k-point in each supercell. In every functional the cell is held at r²SCAN's lattice, and the host's sites and the distances between them are r²SCAN's. At each charge r²SCAN relaxed many starts in the small cell (sites, bonds made or broken, spins and random moves), and the best of those in the main cell. HSE06 then relaxed the best few at the charges that might be stable, with further starts where a carrier might settle on one atom. PBE0, whose gap is wider, relaxed HSE06's lowest states again. Charged cells have Kumagai and Oba's correction (Phys. Rev. B 89, 195205), by our own code, with the static permittivity. Band edges are the perfect crystal's in the same functional, a hybrid's from a coarse mesh plus r²SCAN's change to a fine one, and they aren't shifted to the measured gap. As a check of the size, r²SCAN's lowest structures were relaxed again in the large cell. There is no spin–orbit coupling, dispersion term or vibrational energy. Each run's spin is collinear and fixed. Open shells with no net spin were tried only on dangling bonds in a covalent crystal, or where some moments had turned over by themselves. Holes on separate anions were mostly tried only with parallel spins, so their net spin is undecided.", "known_error": "Against 60 measured levels of pairs, most of them in Si and none a deep one in an oxide, this method's HSE06 missed by 0.09 eV on average and by at most 0.42, so close levels or spins may be in the wrong order, and 14 of the 60 came out metastable or at or beyond a band's edge. Against 18 measured binding energies HSE06 missed by 0.21 eV on average and by at most 0.74, nearly always binding too strongly. Other functionals' values weren't checked against measurements. Levels in wide-gap oxides and nitrides are probably less sure, since they move with the share of exact exchange. The large cell moved about 95% of r²SCAN's levels and bindings by 0.09 eV or less, though it tends to move a layered host's further. Searching 61 defects again, with three times the random moves, found a lower state in HSE06 for 5 of them, by 0.2 to 0.5 eV, and at 7 of 183 stable charges.", "definitions": "The two parts are nearest neighbours of their kinds of site, and an interstitial lies beside its partner or on an atom beside it. A binding energy is the separate parts' energy less the pair's, so it's positive where they attract. At a fixed charge the parts share it in the cheapest way that their counted states allow, which may leave a hole (h⁺) or an electron (e⁻) to the crystal. At a given Fermi level each has its own stable charge, and electrons come and go at that level. A neutral defect is the lowest of its neutral state and its charged ones with their carriers given to the crystal, at the band's edge or self-trapped. Each charge has the lowest sites, shape and spin that were found for it, so a level may join states on unlike sites. Levels are thermodynamic. Stable charges, structures and unlabelled values are HSE06's. A level at or just beyond an edge is of a localised state, and may lie inside the real gap, above all where HSE06's is too narrow. Another functional's values are for the same charges, from its own valence band, and may lie outside its own gap. They're left out where no such state was obtained in it, or its lowest isn't counted. A state isn't counted if a carrier has over 30% of its weight spread on the far half of the atoms, so shallow, hydrogen-like levels are missing, and such a donor or acceptor shows as charged across the gap. Nor is one in which the host breaks down at an extreme charge, by joining its anions with more holes than the parts bring or by further atoms leaving their sites, though most that have a milder charge's shape do count, as do most pairs with v_O at +2. Such states weren't searched in full. A state's energy is its cell's less the perfect cell's, with its electrons exchanged at the valence band's top and no reservoir for its atoms. Its nearest atoms are in Å from its middle. An atom's moment is the spin in its share of the cell, which can be a neighbour's dangling bond's. A small v is a vacancy.", "notes_with_values_in_HSE06_unless_they_name_another_method": ["Some of these results are doubtful; see the notes after them."], "band_gap_eV": {"HSE06": 5.69, "PBE0": 6.45, "r2SCAN": 4.59}, "binding_energies": {"at_fixed_charge": [{"reaction": "Nb_Hf(+1) + Y_Hf(0) → Nb_Hf–Y_Hf(+1)", "binding_eV": {"HSE06": 0.15, "PBE0": 0.16}}, {"reaction": "Nb_Hf(+1) + Y_Hf(-1) → Nb_Hf–Y_Hf(0)", "binding_eV": {"HSE06": 0.34, "PBE0": 0.34, "r2SCAN": 0.33, "r2SCAN_in_the_large_cell": 0.33}}, {"reaction": "Nb_Hf(0) + Y_Hf(-1) → Nb_Hf–Y_Hf(-1)", "binding_eV": {"HSE06": 0.07, "PBE0": 0.07, "r2SCAN": 0.08, "r2SCAN_in_the_large_cell": 0.08}}, {"reaction": "Nb_Hf(-1) + Y_Hf(-1) → Nb_Hf–Y_Hf(-2)", "binding_eV": {"HSE06": -0.17, "PBE0": -0.17, "r2SCAN": -0.15, "r2SCAN_in_the_large_cell": -0.16}}], "by_fermi_level_in_HSE06": [{"fermi_level": "the host's own trapped hole's", "reaction": "Nb_Hf(+1) + Y_Hf(+1) + e⁻ → Nb_Hf–Y_Hf(+1)", "doubt": "Undecided, since in HSE06 it would move by -0.9 eV with the rearranged states that aren't counted.", "binding_eV": {"HSE06": 0.01}}, {"fermi_level": "mid-gap", "reaction": "Nb_Hf(+1) + Y_Hf(-1) → Nb_Hf–Y_Hf(0)", "binding_eV": {"HSE06": 0.34}}, {"fermi_level": "the conduction band's bottom", "reaction": "Nb_Hf(-1) + Y_Hf(-1) → Nb_Hf–Y_Hf(-2)", "binding_eV": {"HSE06": -0.17}}], "between_neutral_defects_in_HSE06": {"binding_eV": {"HSE06": 3.63}, "with_their_carriers_in_the_crystal": []}, "further_apart_in_r2SCAN": {"charge": 0, "about": "Some pairings beyond nearest neighbours, on the nearest pair's kinds of site, each relaxed once at its spin, with no search. A negative energy means that it's bound more strongly.", "pairings": [{"sites_apart_Å": 4.54, "energy_above_the_nearest_pair_eV": {"r2SCAN": 0.18}}]}}, "stable_charges_in_HSE06": [1, 0, -1, -2], "charge_transition_levels": [{"transition": "(+1/0)", "above_valence_band_eV": {"HSE06": 0.28, "PBE0": 0.66}, "below_conduction_band_in_HSE06_eV": 5.41}, {"transition": "(0/-1)", "above_valence_band_eV": {"HSE06": 4.02, "PBE0": 4.4, "r2SCAN": 3.4, "r2SCAN_in_the_large_cell": 3.4}, "below_conduction_band_in_HSE06_eV": 1.67}, {"transition": "(-1/-2)", "above_valence_band_eV": {"HSE06": 4.76, "PBE0": 5.15, "r2SCAN": 4.0, "r2SCAN_in_the_large_cell": 4.0}, "below_conduction_band_in_HSE06_eV": 0.93}], "parts_alone": {"Nb_Hf": {"stable_charges_in_HSE06": [1, 0, -1], "charge_transition_levels": [{"transition": "(+1/0)", "above_valence_band_eV": {"HSE06": 3.75, "PBE0": 4.13, "r2SCAN": 3.15, "r2SCAN_in_the_large_cell": 3.15}, "below_conduction_band_in_HSE06_eV": 1.94}, {"transition": "(0/-1)", "above_valence_band_eV": {"HSE06": 4.51, "PBE0": 4.9, "r2SCAN": 3.76, "r2SCAN_in_the_large_cell": 3.76}, "below_conduction_band_in_HSE06_eV": 1.17}]}, "Y_Hf": {"stable_charges_in_HSE06": [1, 0, -1], "charge_transition_levels": [{"transition": "(+1/0)", "above_valence_band_eV": {"HSE06": 0.25, "PBE0": 0.63}, "below_conduction_band_in_HSE06_eV": 5.44}, {"transition": "(0/-1)", "above_valence_band_eV": {"HSE06": 0.47, "PBE0": 0.85}, "below_conduction_band_in_HSE06_eV": 5.22}]}}, "states": [{"method": "HSE06", "charge": 1, "stable_for_fermi_levels_eV": [0.0, 0.28], "net_spin_μB": 1, "structure": "One Nb lies on a 7-fold site of Hf, with 7 O at 1.88 to 2.24 Å. One Y lies on a 7-fold site of Hf, with 7 O at 2.16 to 2.36 Å. Those two atoms are 3.96 Å apart. Its largest moments, in μB, are 0.80 on O.", "energy_eV": {"HSE06": 23040.524}, "of_which_Kumagai_Oba_correction_eV": -0.057, "nearest_atoms": ["Nb 1.43 1.35 -0.20", "Y -1.43 -1.35 0.20", "O -0.14 0.35 -0.44", "O 0.33 2.79 0.46", "O 0.75 1.95 -2.05", "O 2.97 2.40 -1.13", "O 2.07 -0.11 1.16", "O 0.41 -2.40 0.59", "O 2.56 2.33 1.41", "O -2.16 -2.84 -1.25", "O 2.51 -0.20 -1.39", "O -2.58 -2.87 1.47", "O -3.02 -0.11 1.31", "O -2.57 -0.19 -1.44", "O -0.59 -0.56 2.26"], "next_state_found": {"method": "HSE06", "higher_by_eV": {"HSE06": 0.14}, "net_spin_μB": 1, "structure": "One Nb lies on a 7-fold site of Hf, with 7 O at 1.89 to 2.25 Å. One Y lies on a 7-fold site of Hf, with 7 O at 2.22 to 2.31 Å. Those two atoms are 3.97 Å apart. Its largest moments, in μB, are 0.54 on O and 0.40 on O."}}, {"method": "HSE06", "charge": 0, "stable_for_fermi_levels_eV": [0.28, 4.02], "net_spin_μB": 0, "structure": "One Nb lies on a 7-fold site of Hf, with 7 O at 1.87 to 2.25 Å. One Y lies on a 7-fold site of Hf, with 7 O at 2.15 to 2.32 Å. Those two atoms are 3.95 Å apart.", "energy_eV": {"HSE06": 23040.804}, "of_which_Kumagai_Oba_correction_eV": 0, "nearest_atoms": ["Nb 1.44 1.33 -0.22", "Y -1.44 -1.33 0.22", "O -0.12 0.33 -0.50", "O 0.34 2.77 0.45", "O 2.09 -0.09 1.13", "O 2.97 2.38 -1.15", "O 0.76 1.95 -2.09", "O 0.40 -2.40 0.54", "O 2.56 2.33 1.40", "O -2.16 -2.85 -1.27", "O 2.52 -0.23 -1.42", "O -0.66 -0.61 2.20", "O -3.08 -0.12 1.26", "O -2.59 -2.91 1.45", "O -2.56 -0.20 -1.47"], "next_state_found": {"method": "HSE06", "higher_by_eV": {"HSE06": 0.02}, "net_spin_μB": 0, "structure": "One Nb lies on a 7-fold site of Hf, with 7 O at 1.90 to 2.27 Å. One Y lies on a 7-fold site of Hf, with 7 O at 2.15 to 2.34 Å. Those two atoms are 3.32 Å apart."}}, {"method": "HSE06", "charge": -1, "stable_for_fermi_levels_eV": [4.02, 4.76], "net_spin_μB": 1, "structure": "One Nb lies on a 7-fold site of Hf, with 7 O at 2.00 to 2.26 Å. One Y lies on a 7-fold site of Hf, with 7 O at 2.16 to 2.36 Å. Those two atoms are 3.30 Å apart. Its largest moments, in μB, are 0.75 on Nb.", "energy_eV": {"HSE06": 23044.823}, "of_which_Kumagai_Oba_correction_eV": 0.236, "nearest_atoms": ["Nb -1.23 0.21 -1.08", "Y 1.23 -0.21 1.08", "O -0.66 0.82 0.73", "O 0.43 -0.92 -0.93", "O -0.05 1.68 -1.82", "O 0.04 -1.86 1.84", "O -1.86 -1.28 -2.51", "O -2.34 1.22 -2.71", "O -2.89 1.32 -0.11", "O 1.96 1.30 2.56", "O -2.32 -1.37 0.11", "O 2.87 -1.41 0.04", "O 2.39 1.37 -0.15", "O 2.42 -1.33 2.78"], "next_state_found": {"method": "HSE06", "higher_by_eV": {"HSE06": 0.06}, "net_spin_μB": 1, "structure": "One Y lies on a 7-fold site of Hf, with 7 O at 2.16 to 2.36 Å. One Nb lies on a 7-fold site of Hf, with 7 O at 2.01 to 2.27 Å. Those two atoms are 3.56 Å apart. Its largest moments, in μB, are 0.76 on Nb."}}, {"method": "HSE06", "charge": -2, "stable_for_fermi_levels_eV": [4.76, 5.69], "net_spin_μB": 2, "structure": "One Nb lies on a 7-fold site of Hf, with 7 O at 2.08 to 2.26 Å. One Y lies on a 7-fold site of Hf, with 7 O at 2.15 to 2.37 Å. Those two atoms are 3.31 Å apart. Its largest moments, in μB, are 1.45 on Nb.", "energy_eV": {"HSE06": 23049.583}, "of_which_Kumagai_Oba_correction_eV": 0.651, "nearest_atoms": ["Nb 1.25 -0.20 1.07", "Y -1.25 0.20 -1.07", "O 0.57 -0.90 -0.76", "O -0.49 0.93 0.91", "O -0.01 -1.75 1.83", "O -0.07 1.84 -1.85", "O 1.86 1.33 2.57", "O -1.99 -1.31 -2.57", "O 2.31 1.40 -0.12", "O 2.92 -1.35 0.06", "O 2.37 -1.25 2.73", "O -2.93 1.40 -0.04", "O -2.44 -1.39 0.15", "O -2.45 1.32 -2.78"]}, {"method": "HSE06", "charge": -3, "stable_for_fermi_levels_eV": null, "net_spin_μB": 1, "structure": "One Nb lies on a 7-fold site of Hf, with 7 O at 2.06 to 2.31 Å. One Y lies on a 7-fold site of Hf, with 7 O at 2.15 to 2.39 Å. Those two atoms are 3.34 Å apart. Its largest moments, in μB, are 0.92 on Nb.", "energy_eV": {"HSE06": 23055.635}, "of_which_Kumagai_Oba_correction_eV": 1.209}, {"method": "HSE06", "charge": -4, "stable_for_fermi_levels_eV": null, "net_spin_μB": 0, "structure": "One Nb lies 0.49 Å from a 7-fold site of Hf, with 7 O at 2.04 to 2.66 Å and 1 Hf at 2.77 Å. One Y lies on a 7-fold site of Hf, with 7 O at 2.13 to 2.37 Å. Those two atoms are 4.16 Å apart.", "energy_eV": {"HSE06": 23061.867}, "of_which_Kumagai_Oba_correction_eV": 1.969}], "search": {"charges_tried": [-4, -3, -2, -1, 0, 1, 2, 3], "r2SCAN_relaxations_in_the_small_cell": 379, "r2SCAN_relaxations_in_the_main_cell": 31, "HSE06_relaxations": 22}, "host_crystal": {"lattice": "relaxed in r²SCAN", "primitive_cell_Å": ["5.1140 0.0000 -0.0063", "0.0000 5.1815 0.0000", "-0.8642 0.0000 5.2243"], "atoms_Å": ["Hf 0.8923 0.2168 1.5230", "Hf 3.3574 4.9648 3.6950", "Hf 3.7896 2.8075 1.0828", "Hf 0.4602 2.3740 4.1351", "O -0.1845 3.8465 2.7241", "O 4.4343 1.3350 2.4938", "O 4.0022 1.2557 5.1060", "O 0.2476 3.9258 0.1120", "O 1.6318 0.8613 3.4243", "O 2.6180 4.3202 1.7937", "O 2.1859 3.4521 4.4058", "O 2.0639 1.7294 0.8121"], "static_permittivity_in_r2SCAN_xx_yy_zz": [19.8, 18.3, 15.0], "supercells": {"small": {"atoms": 96, "nearest_image_Å": 10.6}, "main": {"atoms": 144, "nearest_image_Å": 12.4, "matrix": [[-1, 2, -1], [1, 2, 1], [2, -1, -1]], "k_point": [0.23, -0.23, -0.208]}, "large": {"atoms": 288, "nearest_image_Å": 15.9}}}, "notes_on_the_results": {"notes_with_values_in_HSE06_unless_they_name_another_method": ["Y_Hf(+1) has a state in which atoms of the host have joined or left their sites to take the further holes, which isn't counted. It would lie under the less positive charges for a Fermi level below 0.79 eV. The state that is given lies 0.87 eV above it.", "Y_Hf(+2) has a state in which atoms of the host have joined or left their sites to take the further holes, which isn't counted. It would lie under the less positive charges for a Fermi level below 0.56 eV.", "In HSE06 the host traps a hole by itself, 0.10 eV from the band's edge, so a further one that a defect holds no more than 0.05 eV deeper isn't counted."]}, "run_times": ["search of many r²SCAN relaxations, four at a time, in the small cell, 11 runs (96 atoms): 1,358 to 3,877 s each on 16 vCPUs (AMD EPYC).", "r²SCAN relaxation, in the main cell, 33 runs: 65 to 537 s each on 8 vCPUs (AMD EPYC, Intel Xeon).", "HSE06 band edges, in the primitive cell (12 atoms): 17 s on 32 vCPUs (AMD EPYC).", "r²SCAN band edges, in the primitive cell, 2 runs (12 atoms): 8 to 42 s each on 32 vCPUs (AMD EPYC).", "HSE06 relaxation, in the main cell, 23 runs: 7 to 56 s each on one H100.", "r²SCAN relaxation, in the large cell: 94 s on 32 vCPUs (AMD EPYC).", "r²SCAN relaxation, in the large cell, 3 runs: 7 to 11 s each on one H100.", "PBE0 relaxation, in the main cell, 6 runs: 6 to 14 s each on one H100.", "PBE0 band edges, in the primitive cell (12 atoms): 15 s on 32 vCPUs (AMD EPYC)."]}